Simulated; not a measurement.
{"formula": "CoTiO3", "space_group": "R-3", "property": "a calculation that gave no result", "of": "the formation energy and the cohesive energy", "method": {"name": "the RPA on formation and cohesion, starting from the crystal as relaxed in r²SCAN+U (U = 2.3 eV on Co and 1.4 eV on Ti)", "program": "Our DFT code for the ground state", "in_general": "Exact exchange plus correlation in the random-phase approximation (RPA), on r²SCAN's orbitals, for the relaxed crystal, its elements and most free atoms, without vibrations. It takes metals and magnets. In our tests it missed 41 measured formation enthalpies by 0.05 eV per atom on average, and r²SCAN by 0.07. Twelve light insulators' cohesive energies were 0.1 to 0.4 eV per atom below the measurements in Goldzak et al. (2022). VASP gives the exchange and correlation energies. In a second check, our DFT code repeats them for the crystal and most elements, but no free atom. Our own scripts combine and extrapolate runs with several cutoffs, k-meshes, boxes and frozen cores."}, "notes": ["Its times may leave out other runs that it had begun."], "structure": {"cell": {"a": 5.08, "c": 13.897}, "sites": [["Co", "6c", 0, 0, 0.1432], ["Ti", "6c", 0, 0, 0.3546], ["O", "18f", 0.0183, 0.3719, 0.9208]], "relaxed_in": "r²SCAN+U (U = 2.3 eV on Co and 1.4 eV on Ti)", "starting_structure": "a measured one from the Crystallography Open Database"}, "notes_on_the_results": {"notes": ["On the k-mesh that its cell needs, one of the RPA's runs could outlast the 20 hours on 32 vCPUs that a run is given here."]}}